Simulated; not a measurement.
{"formula": "Pd5InSe", "space_group": "P4/mmm", "property": "surface energy and work function", "of": {"face": "(1 0 0)", "terminations": ["Pd3Se, with Pd2In at 2.02 Å beneath it as cut", "Pd2In, with Pd3Se at 2.02 Å beneath it as cut"]}, "method": {"name": "r²SCAN on a slab", "program": "dft", "known_error": "In our r²SCAN tests, work functions were 0.2 eV too low on average and up to 0.7 (37 faces of 16 crystals), and five elements' mean surface energies within 21% of measurement; compounds' are untested."}, "notes": ["The surface stress is rough: in our test on one face of a metal, it went from 0.8 to 1.9 N/m with the mesh and the thickness.", "The cut breaks 21.0 Pd–Pd (2.82 to 2.86 Å), 14.0 Pd–In (2.82 to 2.86 Å) and 7.0 Pd–Se (2.56 Å) bonds per nm², for the two new faces together.", "The slab's two sides differ, so its energy and stress are their means, and any pair of numbers is in the order of the terminations.", "The slab is bare and stoichiometric. A learned potential (PET-OMat) chose its cut and starting positions, from which r²SCAN relaxed it, with its middle held. A reconstruction may have been missed, and no other thickness was tried."], "structure": {"cell": {"a": 4.048, "c": 7.064}, "sites": [["Pd", "1a", 0, 0, 0], ["Pd", "4i", 0, 0.5, 0.2788], ["In", "1c", 0.5, 0.5, 0], ["Se", "1b", 0, 0, 0.5]], "relaxed_in": "r²SCAN", "starting_structure": "a calculated one from the Materials Project", "slab": {"atoms": 28, "thickness_A": 16.2, "surface_cell": {"a": 4.05, "b": 7.06, "gamma": 90.0}}}, "values": {"mean_surface_energy_J_per_m2": 1.15, "work_function_eV": [4.78, 4.22], "mean_tensile_surface_stress_averaged_over_directions_N_per_m": 1.0, "outer_atoms_move_out_from_slab_middle_A": [{"Pd": -0.14, "Se": 0.08}, {"Pd": -0.05, "In": -0.01}]}, "ground_state": {"method": "r²SCAN", "program": "dft", "energy_above_hull_meV_per_atom": 1, "magnetic_order": "none"}, "notes_on_the_results": {"notes": ["Another cut of this face gives 1.13 J/m²."]}, "run_times": {"this_property": ["The learned potential PET-OMat, first guess at the structure, which DFT may not use (7 atoms): 12 s on 4 vCPUs (AMD EPYC).", "The learned potential PET-OMat, screening and relaxations of candidate slabs, 3 runs (at most 112 atoms): from 40 s (1 face) to 4.7 min (13 faces) on 16 vCPUs (AMD EPYC), summing to 6.1 min.", "r²SCAN relaxation in a fixed cell, 5 runs (cell with vacuum): from 33 s (28 atoms, 49 k-points, 5 steps) to 3.2 min (56 atoms, 25 k-points, 10 steps) on 16 vCPUs (AMD EPYC), summing to 8.0 min.", "r²SCAN single point, 8 runs: from 10 s (14 atoms, 10×10×10 k-mesh) to 1.9 min (28 atoms, 98 k-points, cell with vacuum) on 16 vCPUs (AMD EPYC), summing to 7.3 min.", "r²SCAN single point, 2 runs (7 atoms): 42 s (1,904 k-points) and 60 s (1,862 k-points) on 4 vCPUs (AMD EPYC).", "Together these used 5.8 vCPU-hours.", "These runs were for 5 cuts of its faces together."]}}